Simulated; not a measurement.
{"formula": "Hf2ZrIrN", "space_group": "Cmcm", "property": "Mössbauer parameters", "of": {"nucleus": "193Ir"}, "method": {"name": "r²SCAN", "program": "dft", "known_error": "These runs use's own PAW data, which differ from the ground state's."}, "notes": ["Spin–orbit coupling is left out, which can move the gradients at and beside Hf and Ir. In our tests it moved some heavy elements' by next to nothing, and Bi's in Bi₂Se₃ by over half."], "structure": {"cell": {"a": 3.262, "b": 11.473, "c": 8.829}, "sites": [["Hf", "8f", 0, 0.3692, 0.0578], ["Zr", "4c", 0, 0.0549, 0.25], ["Ir", "4c", 0, 0.7482, 0.25], ["N", "4a", 0, 0, 0]], "relaxed_in": "r²SCAN", "starting_structure": "a calculated one, made by putting other elements into a structure from the Materials Project or the Crystallography Open Database and relaxing it with the learned potential PET-OMat"}, "values": {"sites": {"Ir": {"isomer_shift_mm_per_s": 1.98, "quadrupole_splitting_mm_per_s": 6.32, "Vzz_1e21_V_per_m2": 39.3, "asymmetry": 0.5, "Vzz_axis": "along a"}}}, "ground_state": {"method": "r²SCAN", "program": "dft", "energy_above_hull_meV_per_atom": 8, "magnetic_order": "none"}, "notes_on_the_results": {"notes": ["The parameters are for atoms at rest. Velocities are for the γ ray of 73 keV. The splitting has the sign of eQVzz, for the ground level's tabulated quadrupole moment Q of +751 mb (Stone, IAEA, INDC(NDS)-0833, 2021).", "By Löwdin's projections in the DFT code, Ir's d orbitals hold 7.92 electrons, and dxy + dx²−y² − (dxz + dyz)/2 − dz² is +0.01, with z along the axis of Vzz. These counts move charge from anions to cations, so they compare only between sites with like neighbours, and to about 0.03 electron. A positive imbalance makes Vzz more positive, but uneven p orbitals, which aren't counted, often outweigh it.", "The isomer shift is against Ir metal, from the density at the nucleus by a straight line that is fitted to the measured shifts of 7 sites. So few sites make the known error itself unsure, and five of them are complex ions, which we calculated in salts of our own choice."]}, "run_times": {"this_property": ["r²SCAN single point with electric field gradients (10 atoms, 2,430 k-points): 27 s on 16 vCPUs (Intel Xeon).", "r²SCAN single point with electric field gradients on a coarser k-mesh as a check (10 atoms, 1,176 k-points): 41 s on 4 vCPUs (Intel Xeon).", "r²SCAN single point (10 atoms, 600 k-points): 49 s on 4 vCPUs (AMD EPYC).", "Together these used 13 vCPU-minutes."]}}